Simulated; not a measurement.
{"formula": "CsCdBr3", "space_group": "P6_3/mmc", "property": "point defect", "of": {"defect": "Ag on Cd's site"}, "method": {"name": "r²SCAN+rVV10 supercell at one k-point, searched from several starting structures in PBEsol, corrected for its size, and set against HSE06's band edges", "program": "VASP 6.6.1, with our DFT code for the band edges and the permittivity, and pydefect 0.10.1 for the correction", "known_error": "Twenty-four acceptors' levels were 0.26 eV from measured ones on average, and mostly too deep; formation energies were 0.5 eV off for Schottky and Frenkel pairs, nearly all in halides, and a like calculation of neutral oxygen vacancies was 0.8 eV off."}, "notes": ["Charges from +1 to −3 were calculated, in a supercell of 50 atoms whose images lie 10.1 Å apart. There, at one mean-value k-point, away from Γ, VASP relaxed 18 defect structures with PBEsol, and then, with r²SCAN+rVV10, the best at each charge that the defect held. A relaxation stops, often at its first step in the second functional, once it is predicted to gain under 4 meV more in the first or 8 meV in the second, and that gain is counted. One that runs out of steps may have up to 50 meV left. The size correction (after Kumagai and Oba) uses a static permittivity of 6.8 to 10.9 by axis.", "Each charge's spin was chosen at a k-point that splits degenerate levels, and in PBEsol unless another came close there, so a higher one may be the true one. Only the nearest neighbours are listed, so longer bonds may be left out. HSE06 often makes so wide a gap too narrow, by a few tenths of an eV or, in the widest, by over 2 eV, so levels may lie further from one edge or both than is given, and one just inside the true gap may be missed. The edges' error also passes into the formation energies of charged states, and of those with a shallow or localised carrier.", "The remaining notes are on the crystal's structure and ground state.", "The gap of a halide in r²SCAN+rVV10 is typically 25 to 35% too narrow, by our tests."], "values": {"host_band_gap_eV": 4.12, "stable_charges": [1, 0, -1], "transition_levels": [{"charges": "+1/0", "above_valence_band_eV": 0.58, "below_conduction_band_eV": 3.54}, {"charges": "0/-1", "above_valence_band_eV": 1.36, "below_conduction_band_eV": 2.76}], "formation_energy_with_fermi_level_at_valence_band_top_eV": {"+1": 0.52, "0": 1.11, "-1": 2.46, "-2": 6.85, "-3": 10.83}, "formation_energy_with_fermi_level_in_mid_gap_eV": 0.4, "growth_for_these_energies": {"favours_the_defect": "most", "chemical_potentials_from_elements_at_0_K_eV": {"Ag": 0.0, "Cd": -1.21}, "in_equilibrium_with": ["elemental Ag", "Br₂ gas at 1000 K and 1 bar", "solid CsBr from the Materials Project"]}, "unpaired_electrons": {"+1": null, "0": 1, "-1": 0}, "capture_of_a_carrier": {"charge_before": 0, "captures": "electron", "zero_phonon_line_eV": 2.76, "relaxation_energy_eV": 0.86, "mean_phonon_energy_meV": 15, "huang_rhys_factor": 56.9, "classical_barrier_to_nonradiative_capture_eV": 1.05, "emission_peak_if_radiative_eV": 1.9, "emission_width_at_300_K_eV": 0.5}}, "structure": {"cell": {"a": 7.637, "c": 6.656}, "sites": [["Cs", "2c", "1/3", "2/3", 0.25], ["Cd", "2a", 0, 0, 0], ["Br", "6h", 0.8321, 0.6642, 0.25]], "relaxed_in": "r²SCAN+rVV10", "starting_structure": "a measured one from the Crystallography Open Database"}, "ground_state": {"method": "r²SCAN+rVV10", "program": "our DFT code", "energy_above_hull_meV_per_atom": 0, "magnetic_order": "none"}, "notes_on_the_results": {"notes": ["Aligned by the mean electrostatic potential, HSE06's valence-band top lies 0.41 eV below r²SCAN+rVV10's, and its conduction-band bottom 0.19 eV above r²SCAN+rVV10's, whose gap is 3.51 eV with the supercell's settings. Unless it is said below, a deep level stays put while those edges move, so its depth changes by that edge's shift.", "At a charge of −1, it has 6 Br at 2.85 to 2.91 Å and 2 Cd at 3.21 Å, where Cd had 6 Br at 2.78 Å and 2 Cd at 3.33 Å. At a charge of 0, with one unpaired electron and 94% of the atoms' spin on one Ag and four Br, it has 6 Br at 2.63 to 3.01 Å and 2 Cd at 3.26 Å, where Cd had 6 Br at 2.78 Å and 2 Cd at 3.33 Å. At a charge of +1, with two unpaired electrons, it has 6 Br at 2.67 Å and 2 Cd at 3.31 Å, where Cd had 6 Br at 2.78 Å and 2 Cd at 3.33 Å.", "At a charge of −3 it or the atoms near it can rearrange, but the best such structure that was found misses being stable by 0.13 eV where it comes nearest: it has 6 Br at 2.86 to 2.89 Å and 2 Cd at 3.13 Å, where Cd had 6 Br at 2.78 Å and 2 Cd at 3.33 Å.", "At a charge of 0 the defect can capture an electron from the conduction-band bottom, which frees 2.76 eV. The atoms then move, by 7.2 amu^½ Å in mass-weighted distance, and give 0.86 eV to phonons, so the emission peaks at 1.90 eV. Of that relaxation, 0.29 eV is the correction for the cell's size, mostly for the ions' polarisation beyond it. The motion and its forces are only those within the cell. By the forces that set off that motion, the phonons' mean energy is 15 meV, and so the Huang–Rhys factor is 57. That makes the band 0.27 eV wide at half its height in the cold, and 0.50 eV at 300 K. The two states' parabolas cross 1.0 eV up, which is the classical barrier to capture without light. Any error in HSE06's gap passes into these energies. Stiff modes rule the phonons' mean energy, so the Huang–Rhys factor is a lower bound. This isn't the light of a transition within Ag's own d or f shells, which wasn't calculated. The electron is taken from its band's edge, though by this method it first traps itself in this crystal, by 0.41 eV, which would lower the zero-phonon line by as much. In our tests in GaN, this method's emission peaks were 0.15 to 0.9 eV too low.", "At a charge of −3 at least one starting structure didn't settle, or rearranged the whole cell, and is left out. Where Ag has a partly filled d or f shell, its levels are less sure, since r²SCAN misplaces such a shell. The spin isn't settled, since with no unpaired electrons the charge of +1 lies only about 0.09 eV higher than with two.", "Br₂ is taken as no richer than at 1000 K and 1 bar, and all else is at 0 K. With the Fermi level less than 1.66 eV below the conduction-band bottom its energy is below zero, so it would form until it had pushed the Fermi level back.", "The remaining notes are on the crystal's structure and ground state.", "The crystal's relaxation began in space group P6_3mc with 10 atoms in the primitive cell, and ended within 0.03 Å of the higher symmetry of space group P6_3/mmc."]}, "run_times": {"this_property": ["Our DFT code, r²SCAN single point, 2 runs (10 atoms): 8 s (36 k-points) and 14 s (150 k-points) on 4 vCPUs (AMD EPYC).", "Our DFT code, r²SCAN single point with band energies, 2 runs (10 atoms, 36 k-points): 10 s (bands at 8 k-points) and 17 s (bands at 40 k-points) on 4 vCPUs (AMD EPYC).", "Our DFT code, HSE06 single point with band energies (10 atoms, 3×3×3 k-mesh, bands at 1 k-point): 64 s on 16 vCPUs (Intel Xeon).", "Our DFT code, r²SCAN single point with band energies (10 atoms, 80 k-points, bands at 4 k-points): 14 s on 4 vCPUs (Intel Xeon 6975P-C).", "Our DFT code, r²SCAN DFPT Γ-point phonons, permittivity and Born charges with their ground state (10 atoms, 36 k-points, further k-points of its own for the field's response): 2.8 min on 4 vCPUs (Intel Xeon Platinum 8175M).", "pydefect, finite-size charge corrections, 27 runs: 2 to 4 s each on 4 vCPUs (AMD EPYC), summing to 64 s.", "Its runs, timed or not, include those on the perfect crystal, and any on an element, but not those behind its hull of competing phases."]}}